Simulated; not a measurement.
{"formula": "C9H10N2O4S", "space_group": "P2_1", "property": "relaxed structure and formation energy", "method": {"name": "r²SCAN+rVV10", "program": "dft", "known_error": "On molecular and organic crystals with hydrogen in our tests, none with a Hubbard U, it put 14 formation energies 0.1 eV per atom below their measured enthalpies, and made volumes 5% too small, on average. Its competing phases and elements may have used any of our builds. Put on one zero, their energies agreed within 0.13 meV per atom in nine of ten, but about one magnetic run in fifty ended in another state."}, "notes": ["The hull is built from a list of measured and predicted phases of these elements, in the same method. Most of those were relaxed by a learned potential and then loosely by DFT, which in a few left the potential's cell as it was.", "The formation energy leaves out zero-point energy, which matters with so much hydrogen, and in our tests those of compounds rich in N–H bonds lay 0.06 to 0.19 eV per atom below their measured enthalpies.", "The cohesive energy is relative to free atoms, and not to free molecules.", "An organic compound can lie far above the hull and still keep, since its bonds change only over high barriers.", "The groups are judged by their atoms' distances, and leave out bonds to metals.", "A label such as C1 counts that element's sites, in the structure's order.", "The formation energy is relative to graphite, H₂ molecules, O₂ molecules, N₂ molecules and orthorhombic S₈.", "Our list of phases has no other structure of this formula, so none was compared.", "In a crystal of molecules, the gap in r²SCAN+rVV10 was typically 35 to 45% narrower than by G₀W₀ in our tests."], "values": {"formation_energy_eV_per_atom": -0.336, "energy_above_hull_meV_per_atom": 226, "cohesive_energy_eV_per_atom": 4.83, "band_gap_eV": 3.83, "gap_is_direct": false, "least_direct_gap_eV": 4.03, "density_g_per_cm3": 1.65, "volume_Å3_per_atom": 9.35, "magnetic_order": "none", "covalent_groups_of_non_metals_per_formula_unit": {"C9H10N2O4S": 1}, "dimensions_of_bonding": 0, "is_polar": true, "nearest_neighbours_Å": {"H–N": 1.01, "C–H": 1.08, "C–O": 1.23, "C–C": 1.37, "C–S": 1.71}, "neighbours": {"C1 and C9": "1 O at 1.23 to 1.24 Å, 1 N at 1.33 Å (O–C–N 123 to 124°) and 1 C at 1.51 to 1.53 Å", "C2 and C7": "1 H at 1.09 Å, 1 O at 1.42 to 1.43 Å and 2 C at 1.51 to 1.55 Å", "C3 and C6": "1 H at 1.08 Å and 2 C at 1.37 to 1.42 Å (C–C–C 112 to 113°)", "C4": "1 H at 1.10 Å, 2 O at 1.43 Å and 1 C at 1.48 Å", "C5": "2 C at 1.37 and 1.48 Å (128° apart) and 1 S at 1.72 Å", "C8": "1 H at 1.08 Å, 1 C at 1.37 Å and 1 S at 1.71 Å (C–C–S 112°)", "H1, H2, H3, H5, H7 and H8": "1 C at 1.08 to 1.10 Å", "H4 and H6": "1 N at 1.01 to 1.02 Å, facing 1 O at 2.01 to 2.05 Å (N–H···O 149 to 150°)", "H9": "1 N at 1.01 Å, facing 1 S at 2.87 Å (N–H···S 166°), with 1 O to the side at 2.30 Å (N–H···O 101°)", "H10": "1 N at 1.02 Å, facing 1 O at 1.82 Å (N–H···O 164°)", "O1 and O4": "1 C at 1.23 to 1.24 Å", "O2 and O3": "2 C at 1.42 to 1.43 Å (105 to 107° apart)", "N1 and N2": "2 H at 1.01 to 1.02 Å (121° apart) and 1 C at 1.33 Å", "S": "2 C at 1.71 and 1.72 Å (92° apart)"}, "lowest_mixture_of_other_formulas": [{"formula": "(NH4)2CO3·H2O", "space_group": "Pnma", "share_of_atoms": 0.327, "formation_energy_eV_per_atom": -0.855, "structure_is_from": "OQMD"}, {"formula": "C", "share_of_atoms": 0.327}, {"formula": "(NH4)2SO4", "space_group": "Pna2_1", "share_of_atoms": 0.216, "formation_energy_eV_per_atom": -0.92, "structure_is_from": "the Materials Project"}, {"formula": "(NH4)2S5", "space_group": "P2_1/c", "share_of_atoms": 0.072, "formation_energy_eV_per_atom": -0.3, "structure_is_from": "the Materials Project"}, {"formula": "H2O", "space_group": "R-3", "share_of_atoms": 0.058, "formation_energy_eV_per_atom": -1.067, "structure_is_from": "the Materials Project"}], "energy_above_that_mixture_meV_per_atom": 226}, "structure": {"cell": {"a": 8.744, "b": 4.709, "c": 11.812, "beta": 91.22}, "sites": [["C", "2a", 0.037, -0.0046, 0.3766], ["C", "2a", 0.1049, 0.6678, 0.6579], ["C", "2a", 0.1627, 0.4903, 0.0475], ["C", "2a", 0.1743, 0.5, 0.8315], ["C", "2a", 0.2214, 0.5832, 0.9475], ["C", "2a", 0.2296, 0.6291, 0.1428], ["C", "2a", 0.2578, 0.5046, 0.6487], ["C", "2a", 0.3381, 0.8236, 0.1133], ["C", "2a", 0.3721, 0.693, 0.5902], ["H", "2a", 0.0749, 0.3291, 0.0523], ["H", "2a", 0.1046, 0.8697, 0.6133], ["H", "2a", 0.1007, 0.3107, 0.8321], ["H", "2a", 0.158, 0.3654, 0.3943], ["H", "2a", 0.197, 0.5894, 0.2291], ["H", "2a", 0.2619, 0.0467, 0.4134], ["H", "2a", 0.2424, 0.3087, 0.6002], ["H", "2a", 0.4088, 0.955, 0.1678], ["H", "2a", 0.4592, 0.8356, 0.7406], ["H", "2a", 0.4643, 0.4894, 0.3822], ["O", "2a", 0.0337, 0.7339, 0.3825], ["O", "2a", 0.0979, 0.7301, 0.7759], ["O", "2a", 0.3038, 0.4472, 0.7625], ["O", "2a", 0.3674, 0.7108, 0.4852], ["N", "2a", 0.1636, 0.1501, 0.3923], ["N", "2a", 0.4669, 0.8443, 0.6556], ["S", "2a", 0.3581, 0.8415, 0.9697]], "relaxed_in": "r²SCAN+rVV10", "before_relaxation": {"source": "a measured one from the Crystallography Open Database", "space_group": "P2_1", "cell": {"a": 8.925, "b": 4.796, "c": 12.109, "beta": 90.6}, "sites": [["C", "2a", 0.0335, 0, 0.3713], ["C", "2a", 0.1035, 0.6709, 0.6649], ["C", "2a", 0.166, 0.4919, 0.0427], ["C", "2a", 0.1761, 0.5038, 0.8328], ["C", "2a", 0.2223, 0.5854, 0.9457], ["C", "2a", 0.2316, 0.6281, 0.1349], ["C", "2a", 0.2549, 0.5155, 0.6525], ["C", "2a", 0.3375, 0.8142, 0.1056], ["C", "2a", 0.3654, 0.694, 0.5909], ["H", "2a", 0.0929, 0.3545, 0.048], ["H", "2a", 0.106, 0.8476, 0.6243], ["H", "2a", 0.1157, 0.3333, 0.8347], ["H", "2a", 0.1516, 0.3294, 0.3856], ["H", "2a", 0.2048, 0.5934, 0.2076], ["H", "2a", 0.2383, 0.0697, 0.4079], ["H", "2a", 0.2395, 0.3383, 0.6137], ["H", "2a", 0.3937, 0.9185, 0.1558], ["H", "2a", 0.4595, 0.8326, 0.7216], ["H", "2a", 0.4786, 0.4562, 0.3811], ["O", "2a", 0.0298, 0.7473, 0.3765], ["O", "2a", 0.0943, 0.7232, 0.7805], ["O", "2a", 0.3038, 0.4655, 0.7632], ["O", "2a", 0.3596, 0.7014, 0.4894], ["N", "2a", 0.1553, 0.1506, 0.3905], ["N", "2a", 0.4597, 0.8452, 0.6508], ["S", "2a", 0.3564, 0.8359, 0.9664]]}}, "measured": ["Measured at 294 K: a = 8.925 Å, b = 4.796 Å, c = 12.109 Å and β = 90.60° (Xu et al., Acta Crystallographica E, 2009; COD 2221383). The relaxed volume is 6.2% smaller. In the measured cell, the relaxed fractional coordinates put every atom but H within 0.11 Å of its measured place, and every H within 0.27 Å. A measured place of H is often rough, above all where it was found with X-rays, which hardly see H and put it too near the atom that it is bonded to."], "notes_on_the_results": {"notes": ["DFT reaches this structure both by itself and after a learned potential has taken the relaxation's first steps. No distortion of lower symmetry was looked for, except any that an order of spins or orbitals brings, so the crystal may be unstable against one.", "Its volume ends 6% smaller than in the measured structure from which it began. The calculation leaves out thermal and zero-point expansion.", "The strongest bonds, judged by their lengths, form separate C₉H₁₀O₄N₂S groups, and the shortest contact between those is H–O at 1.82 Å. Between atoms other than H it is O–N at 2.82 Å.", "No moments survive from a start with parallel spins.", "The band gap is indirect, from the zone-boundary point k = (0, 0.5, 0.5) to the zone-boundary point k = (0.5, 0, 0). The least direct gap lies at the zone-boundary point k = (0.5, 0, 0). Here k is in the reciprocal axes of the conventional cell."]}, "run_times": {"relaxation_and_ground_state": ["The learned potential PET-MAD, first guess at the structure, which DFT may not use (52 atoms): 28 s on 4 vCPUs (AMD EPYC).", "r²SCAN+rVV10 single point, 2 runs (52 atoms, 24 k-points, spin-polarised): 22 to 23 s each on 16 vCPUs (Intel Xeon).", "r²SCAN+rVV10 relaxation, 4 runs (52 atoms): from 18 s (96 k-points, 2 steps) to 76 s (24 k-points, 16 steps) on 16 vCPUs, summing to 2.3 min.", "r²SCAN+rVV10 single point with band energies, 2 runs (52 atoms, 24 k-points): 9 s (bands at 21 k-points) and 24 s (bands at 73 k-points) on 16 vCPUs (AMD EPYC).", "Together these used 59 vCPU-minutes."]}}